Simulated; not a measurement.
{"formula": "MgIn", "space_group": "R-3m", "property": "Bader charges", "method": {"name": "r²SCAN, with Bader's analysis of the density", "program": "our DFT code", "known_error": "In our tests on over 100 crystals, our DFT code's and VASP's mean charges of an element differed by 0.01 e in the median, and by about 0.3 e at most, in perchlorates, where our DFT code's match a calculation with all the electrons."}, "notes": ["A Bader charge is not an oxidation state: in a salt it's usually smaller, and in an alloy it also counts how the atoms share the space.", "Our own script averages the atoms' charges, and gives any maximum of the density on a bond between two like atoms of a non-metal or metalloid to those atoms.", "Electrons between the atoms, as in an electride, count as an atom's unless the density has a maximum there."], "caution": "The crystal's structure or ground state is in some doubt; see the notes after the results.", "values": {"mean_charges_e": {"Mg": 1.4, "In": -1.4}, "mean_basin_volumes_Å3": {"Mg": 8.6, "In": 38.0}}, "structure": {"cell": {"a": 3.361, "c": 14.291}, "sites": [["Mg", "3a", 0, 0, 0], ["In", "3b", 0, 0, 0.5]], "relaxed_in": "r²SCAN", "starting_structure": "a calculated one from the Materials Project"}, "ground_state": {"method": "r²SCAN", "program": "our DFT code", "energy_above_hull_meV_per_atom": 20, "magnetic_order": "none"}, "notes_on_the_results": {"notes": ["The remaining notes are on the crystal's structure and ground state.", "The crystal's relaxation began in space group C2/m with 2 atoms in the primitive cell, and ended within 0.03 Å of the higher symmetry of space group R-3m.", "The crystal lies 20 meV per atom above another structure of this formula, a measured one (COD 1538230) in space group P4/mmm."]}, "run_times": {"this_property": ["Our DFT code, r²SCAN single point with Bader charges (2 atoms, 4,800 k-points): 22 s on 4 vCPUs (AMD EPYC)."]}}